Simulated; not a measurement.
{"formula": "Al2SnTe", "space_group": "I-42d", "property": "Raman spectrum", "method": {"name": "harmonic modes at Γ, from force constants by displacements in r²SCAN+rVV10, and Born charges and Raman tensors by perturbation theory in r²SCAN, with Placzek's formula for a powder's areas at 532 nm and 300 K, off resonance", "program": "The DFT code, with our own scripts for the modes, their symmetries and their areas", "known_error": "In our tests on 40 insulators, half of 110 measured Raman lines were met within 1.4%, and nine in ten within 7%; the line of largest area was the one that is measured strongest in 8 of 10 crystals (whose spectra we took from memory), and no efficiency was set against a measured one."}, "notes": ["Strongest means of largest area. Widths aren't calculated, and a narrow line may stand taller.", "Only a few kinds of bond are examined in naming a mode's motion, so it may also stretch others.", "The values leave out spin–orbit coupling.", "The remaining notes are on the crystal's structure and ground state.", "The gap in r²SCAN+rVV10 is typically 20 to 30% too narrow, by our tests.", "With spin–orbit coupling a gap in r²SCAN+rVV10 is usually too narrow, so it needn't be nearer the real one than the gap without."], "caution": "Some of these results are doubtful; see the notes after them.", "values": {"lines_allowed_by_symmetry": 13, "strongest_line_cm-1": 278, "strongest_line_percent_of_area": 53, "strongest_line_efficiency_1e-9_per_cm_per_sr": 9000, "total_efficiency_1e-9_per_cm_per_sr": 17000, "lines": [{"frequency_cm-1": 61, "symmetry": "E", "area_percent_of_strongest": 2, "kinetic_energy_and_motion": "Sn 43%, Te 38%, Al 19%"}, {"frequency_cm-1": 84, "symmetry": "E", "area_percent_of_strongest": 41, "kinetic_energy_and_motion": "Sn 42%, Te 37%, Al 21%"}, {"frequency_cm-1": 86, "symmetry": "B2", "area_percent_of_strongest": 5, "kinetic_energy_and_motion": "Sn 45%, Te 42%"}, {"frequency_cm-1": 86, "symmetry": "B1", "area_percent_of_strongest": 15, "kinetic_energy_and_motion": "Te 44%, Sn 41%"}, {"frequency_cm-1": 125, "symmetry": "E", "area_percent_of_strongest": 3, "kinetic_energy_and_motion": "Te 55%, Sn 44%"}, {"frequency_cm-1": 135, "symmetry": "B1", "area_percent_of_strongest": "<1", "kinetic_energy_and_motion": "Te 54%, Sn 43%"}, {"frequency_cm-1": 221, "symmetry": "E", "area_percent_of_strongest": "<1", "kinetic_energy_and_motion": "Al 77%, Te 22%; stretches Al–Te"}, {"frequency_cm-1": 229, "symmetry": "B2", "area_percent_of_strongest": "<1", "kinetic_energy_and_motion": "Al 85%, Te 15%; stretches Al–Te"}, {"frequency_cm-1": 276, "symmetry": "B1", "area_percent_of_strongest": "<1", "kinetic_energy_and_motion": "Al 82%, Sn 16%; stretches Al–Te"}, {"frequency_cm-1": 278, "symmetry": "A1", "area_percent_of_strongest": 100, "kinetic_energy_and_motion": "Al 100%; stretches Al–Te"}, {"frequency_cm-1": 279, "symmetry": "E", "area_percent_of_strongest": 1, "kinetic_energy_and_motion": "Al 80%, Sn 15%; stretches Al–Te"}, {"frequency_cm-1": 331, "symmetry": "E", "area_percent_of_strongest": 14, "kinetic_energy_and_motion": "Al 83%, Sn 16%"}, {"frequency_cm-1": 344, "symmetry": "B2", "area_percent_of_strongest": 6, "kinetic_energy_and_motion": "Al 84%, Sn 16%"}], "optical_modes_by_where_symmetry_allows_them": {"Raman": "A1 + 3B1", "Raman and infrared": "3B2 + 6E", "neither Raman nor infrared": "2A2"}, "mean_electronic_permittivity": 11.38}, "structure": {"cell": {"a": 6.21, "c": 12.451}, "sites": [["Al", "8d", 0.2336, 0.25, 0.125], ["Sn", "4a", 0, 0, 0], ["Te", "4b", 0, 0, 0.5]], "relaxed_in": "r²SCAN+rVV10", "starting_structure": "a calculated one from the Alexandria database"}, "ground_state": {"method": "r²SCAN+rVV10", "program": "dft", "energy_above_hull_meV_per_atom": 82, "magnetic_order": "none"}, "notes_on_the_results": {"notes": ["In the vibration at 278 cm⁻¹, with the largest move of an atom taken as 0.1 Å, the first-order changes of length include +0.06 Å for Al–Sn (2.63 Å long) and −0.06 Å for Al–Te (2.75 Å long).", "With a least direct gap of only 1.40 eV in r²SCAN+rVV10, the Raman strengths are rough, and in our test a gap of 1.2 eV gave ZnO the wrong strongest line. They grow fast as a gap narrows, so any error in the gap shows in them, and a laser of 2.33 eV that is near the real gap, or above it, gives other strengths, by resonance.", "Polar modes are given at their transverse frequencies, with only the Raman area that is scattered within about 15 cm⁻¹ of those. Their longitudinal and oblique waves scatter at other frequencies, up to 351 cm⁻¹, and are left out of the lines, the total and the shares.", "A separate calculation of its harmonic spectrum, by frozen waves, found no imaginary mode at its own wavevectors."]}, "run_times": {"this_property": ["r²SCAN+rVV10 finite-difference Γ-point phonons with their ground state (8 atoms, 5×5×5 k-mesh): 61 s on 16 vCPUs (AMD EPYC).", "r²SCAN DFPT permittivity and Born charges with their ground state (8 atoms, 5×5×5 k-mesh, 9×9×9 k-mesh for the density and further k-points of its own for the field's response): 3.1 min on 4 vCPUs (Intel Xeon Platinum 8259CL).", "r²SCAN DFPT Raman tensors and χ⁽²⁾ with their ground state (8 atoms, 4×4×4 k-mesh, 8×8×8 k-mesh for the density and further k-points of its own for the field's response): 4.8 min on 16 vCPUs (AMD EPYC).", "Together these used 1.8 vCPU-hours."]}}